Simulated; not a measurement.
{"formula": "LaOF", "space_group": "R-3m", "property": "spin–orbit splittings at the band edges", "method": {"name": "r²SCAN with spin–orbit coupling", "program": "dft", "known_error": "In our tests on 11 semiconductors with no atom heavier than tellurium, r²SCAN's split-off energies were typically 5% under the measured ones (in Carrier and Wei, arXiv:cond-mat/0403409), while its gaps are usually too narrow, and its spin splittings have had only one test against measurement (Sakano et al., arXiv:1205.3005)."}, "notes": ["The bands, and so the gap, were made self-consistent with spin–orbit coupling, with no atom moved.", "The crystal has an inversion, which with time reversal keeps every level twofold, so no band's spins are split.", "Coordinates of k are in the reciprocal axes of the conventional cell.", "The remaining notes are on the crystal's structure and ground state.", "The gap in r²SCAN is typically 20 to 30% too narrow, by our tests."], "structure": {"cell": {"a": 4.049, "c": 20.224}, "sites": [["La", "6c", 0, 0, 0.2419], ["O", "6c", 0, 0, 0.1228], ["F", "6c", 0, 0, 0.3706]], "relaxed_in": "r²SCAN", "starting_structure": "a calculated one from the Materials Project"}, "values": {"r²SCAN_gap_without_the_coupling_eV": 4.67, "r²SCAN_gap_with_the_coupling_eV": 4.67, "valence_top_at": "near k = (0.33, 0.33, 0)", "conduction_bottom_at": "near k = (0.33, 0.33, 0)", "valence_spin_splitting_meV": 0, "valence_spin_splitting_coefficient_α_eV_Å": 0, "conduction_spin_splitting_meV": 0, "conduction_spin_splitting_coefficient_α_eV_Å": 0}, "ground_state": {"method": "r²SCAN", "program": "dft", "energy_above_hull_meV_per_atom": 0, "magnetic_order": "none"}, "notes_on_the_results": {"notes": ["Without the coupling, neither edge is a threefold level that lies clear of the other bands, so no split-off energy is given."]}, "run_times": {"this_property": ["r²SCAN+SOC single point with band energies (6 atoms, 108 k-points, with a search for the band edges over many further k-points): 5 s on 16 vCPUs (AMD EPYC)."]}}